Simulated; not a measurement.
{"material": "amorphous SiO₂/largely crystalline HfO₂ with an oxide layer of 75% La and 25% Ac", "family": "dipole layers between amorphous silica and largely crystalline hafnia", "design": {"dopant": "Ac", "codopant": "La", "share": 75}, "added_cations_1e14_per_cm2": {"Ac": 1.81, "La": 5.44}, "method": "Learned potentials made this structure. NEP89 quenched the two films, and PET-MAD relaxed them, and then, with every mass set to 25 u, melted the middle of the stack at 5000 K, held it at 3200 K for 4.5 ps, cooled it to 1400 K in 9 ps and then to 100 K, and relaxed it. r²SCAN at 500 eV (PAW, Γ point, dipole correction) then relaxed it for up to 12 steps, towards 0.12 eV/Å. Atoms tagged 0 stayed where the potentials put them, and those tagged 2 moved as one body. The undoped stacks' and crystalline oxides' values were calculated beforehand in the DFT code, with the same PAW files. A threshold shift is the vacuum step of a blank, which is the same stack with a layer of HfO₂, less this stack's.", "check_against_measurements": "This method missed its check: for six elements, differences between mean shifts were 0.32 V off, where 0.25 was allowed and predicting no change gives 0.44. That supports a large change's direction, and not its size. The other quantities are unchecked. No measured shift was compared for Ac.", "limits": "There is no silicon channel, gate metal or fixed charge, and the layer was put at the interface by hand. The potentials have no explicit long-range electrostatics. PET-MAD's energies favour large dipoles more than r²SCAN's do, so it probably exaggerates differences between layers. The slab's free faces can set its gap. The melt's height is fixed by an assumed volume for each oxide, which the added thickness mostly repeats.", "note": "This is one small glass. Its step scatters from glass to glass by 0.6 to 1.2 V, depending on the layer, so only the mean of many is a prediction. A state's shares are as the DFT code divides it among the atoms, and another division would give other shares.", "zero_of_the_shifts": "The blank only adds HfO₂ to HfO₂, which should shift nothing, yet its vacuum step lies 0.26 ± 0.05 V from that of the stack with no layer, for an unknown cause. So the zero of these shifts is unsure by about that much, and those from the blank were mostly more negative than the measured ones.", "threshold_shift_of_all_cells_V": {"mean": -0.598, "standard_error": 0.068, "cells": 128, "mean_from_the_stack_with_no_layer": -0.333}, "r2SCAN": {"vacuum_step_hafnia_less_silica_eV": -1.82, "slab_gap_eV": 3.838, "highest_filled_state_shares": {"O": 0.94, "Si": 0.01, "Hf": 0.0, "La": 0.05, "Ac": 0.0}, "lowest_empty_state_shares": {"O": 0.39, "Si": 0.0, "Hf": 0.6, "La": 0.0, "Ac": 0.0}, "threshold_shift_V": 0.124, "largest_force_left_eV_per_angstrom": 0.093, "dopants": {"Ac": {"effective_coordination_number": 5.99, "oxygen_bond_angstrom": 2.528, "share_of_its_oxygens_on_Si": 0.27, "share_of_its_oxygens_on_Hf": 0.8}, "La": {"effective_coordination_number": 5.1, "oxygen_bond_angstrom": 2.412, "share_of_its_oxygens_on_Si": 0.68, "share_of_its_oxygens_on_Hf": 0.36}}, "Si_O_Si_bridges": 39, "oxygens_on_one_Si": 18, "O_O_bonds": 0}, "structure_from_the_learned_potentials": {"cell_angstrom": [10.5, 10.5, 30.0], "elements": "O O O O O Si Si O O O O O O O Si O O Si O O O Si Si Si Si O O Si O O O Si O Si O O O O O O O Si O O O Si O Si O O Si Si O O Si O Si O O Si Si O O O Si O Si O O Si O Si O O O O Hf Hf O Hf Hf O O O O O O O O Hf O O Hf Hf O Hf O Hf Hf O O O Hf O Hf Hf O Hf O Hf O O O O Hf O Hf Hf O Hf O Hf O Hf O O O O O O O O O O O O O O O Hf Hf Hf O O O O La O La La O O Ac O La Ac O O La O O O La O", "tags": "00010000110000011110000101110100111110010010011010111110110100111001111021121221221111122221212221111121122211212212122211121112221211222121211211111111111111111111", "positions_angstrom": [[8.595, 2.858, 5.352], [7.49, 2.323, 7.663], [4.572, 2.184, 7.947], [5.158, 3.866, 12.942], [8.938, 7.068, 8.604], [7.246, 3.088, 6.254], [4.482, 1.883, 6.358], [7.182, 4.684, 6.536], [7.757, 10.235, 12.024], [5.543, 9.294, 12.999], [0.291, 10.341, 8.017], [3.583, 8.041, 5.901], [9.866, 8.601, 6.311], [5.073, 6.066, 6.465], [10.054, 2.414, 5.955], [7.45, 3.269, 11.821], [9.839, 4.388, 12.037], [4.06, 2.527, 9.45], [5.275, 2.517, 10.549], [5.875, 2.416, 5.674], [7.478, 7.368, 6.502], [3.532, 6.531, 6.505], [8.811, 2.454, 8.585], [4.405, 4.328, 14.32], [6.568, 6.095, 7.039], [8.846, 3.686, 9.6], [1.72, 9.622, 10.32], [3.703, 0.279, 17.362], [2.935, 6.519, 8.025], [3.393, 4.018, 9.794], [10.207, 0.818, 5.617], [3.209, 9.513, 6.488], [5.831, 1.387, 12.853], [8.412, 8.882, 11.428], [9.302, 8.13, 12.511], [4.723, 0.29, 18.667], [9.032, 1.155, 9.511], [2.65, 5.409, 5.691], [6.499, 6.269, 8.66], [3.118, 1.205, 9.691], [4.184, 0.282, 6.113], [2.167, 3.931, 6.232], [1.356, 5.58, 10.113], [8.343, 9.506, 8.13], [10.048, 2.59, 7.565], [7.699, 6.746, 9.647], [7.331, 0.119, 14.621], [9.527, 10.202, 9.027], [7.951, 5.693, 10.833], [0.786, 3.398, 5.529], [5.93, 2.766, 12.008], [4.153, 9.124, 12.142], [9.629, 9.401, 10.415], [4.315, 9.495, 10.554], [0.069, 2.932, 15.87], [2.064, 4.099, 7.866], [3.076, 10.035, 9.598], [1.717, 5.898, 13.106], [1.741, 9.798, 5.893], [8.559, 4.213, 11.1], [8.673, 8.107, 7.335], [3.147, 9.31, 8.091], [1.422, 1.737, 12.545], [2.532, 7.868, 14.716], [2.934, 6.844, 13.552], [3.262, 2.797, 5.827], [2.335, 5.307, 8.937], [7.351, 8.08, 10.507], [3.632, 7.585, 12.275], [6.643, 10.499, 13.204], [2.402, 3.868, 19.13], [0.245, 10.005, 6.427], [3.941, 2.665, 24.581], [7.028, 9.003, 17.2], [10.07, 4.191, 18.955], [1.5, 2.664, 24.641], [8.767, 0.949, 20.432], [2.649, 4.414, 24.216], [9.149, 7.914, 22.627], [1.122, 9.917, 19.338], [0.061, 6.163, 23.117], [9.19, 9.669, 24.577], [5.136, 6.112, 20.911], [2.82, 5.783, 16.904], [7.807, 6.062, 14.824], [5.161, 9.65, 20.952], [9.48, 8.462, 15.583], [9.189, 2.668, 24.58], [6.748, 2.666, 24.634], [2.648, 0.914, 24.215], [6.429, 0.916, 22.816], [7.476, 4.752, 19.176], [7.895, 4.415, 24.208], [3.759, 4.532, 20.459], [1.5, 9.662, 24.64], [0.062, 2.666, 23.111], [9.152, 0.922, 22.623], [0.788, 2.631, 19.005], [3.91, 0.796, 20.54], [7.768, 2.572, 20.8], [4.733, 4.588, 18.661], [4.262, 10.1, 16.02], [2.648, 7.912, 24.217], [2.374, 9.859, 17.731], [7.998, 7.427, 16.288], [5.311, 6.166, 23.107], [6.425, 4.416, 22.817], [7.896, 7.915, 24.209], [10.456, 8.297, 18.919], [3.42, 3.938, 17.188], [3.901, 0.916, 22.629], [10.355, 9.76, 21.011], [6.749, 6.166, 24.632], [3.942, 9.668, 24.586], [9.154, 8.055, 20.524], [3.9, 7.92, 22.63], [3.784, 7.848, 20.548], [7.898, 0.916, 24.206], [1.177, 0.915, 22.825], [0.064, 9.663, 23.11], [9.872, 6.171, 20.878], [8.85, 4.217, 20.53], [2.617, 9.444, 20.58], [5.311, 2.666, 23.108], [3.374, 1.831, 16.996], [4.592, 2.665, 20.893], [10.373, 2.62, 20.905], [1.175, 4.416, 22.83], [1.502, 6.163, 24.648], [3.944, 6.166, 24.584], [7.479, 7.6, 19.487], [6.75, 9.666, 24.635], [4.827, 7.922, 18.826], [2.588, 6.305, 20.222], [9.146, 4.422, 22.624], [3.898, 4.42, 22.627], [9.19, 6.165, 24.588], [1.218, 3.379, 17.0], [1.177, 7.91, 22.828], [6.504, 9.53, 19.119], [5.31, 9.667, 23.111], [6.151, 6.152, 18.97], [5.084, 3.985, 15.771], [6.427, 7.917, 22.818], [10.151, 4.208, 14.994], [6.199, 6.346, 17.0], [7.655, 4.317, 16.438], [9.034, 6.098, 17.248], [1.654, 3.914, 11.84], [2.784, 1.224, 14.496], [0.535, 1.484, 15.279], [7.615, 0.637, 18.708], [0.734, 6.1, 18.162], [7.823, 9.68, 20.741], [4.211, 7.706, 16.292], [8.818, 0.166, 16.429], [2.15, 1.282, 19.772], [4.188, 5.951, 14.227], [0.774, 10.119, 12.203], [9.189, 2.578, 16.708], [10.254, 0.854, 18.79], [2.99, 3.549, 14.376], [9.863, 6.225, 13.736], [3.051, 10.067, 12.858]]}, "structure_after_r2SCAN": {"cell_angstrom": [10.5, 10.5, 30.0], "elements": "O O O O O Si Si O O O O O O O Si O O Si O O O Si Si Si Si O O Si O O O Si O Si O O O O O O O Si O O O Si O Si O O Si Si O O Si O Si O O Si Si O O O Si O Si O O Si O Si O O O O Hf Hf O Hf Hf O O O O O O O O Hf O O Hf Hf O Hf O Hf Hf O O O Hf O Hf Hf O Hf O Hf O O O O Hf O Hf Hf O Hf O Hf O Hf O O O O O O O O O O O O O O O Hf Hf Hf O O O O La O La La O O Ac O La Ac O O La O O O La O", "tags": "00010000110000011110000101110100111110010010011010111110110100111001111021121221221111122221212221111121122211212212122211121112221211222121211211111111111111111111", "positions_angstrom": [[8.595, 2.858, 5.352], [7.49, 2.323, 7.663], [4.572, 2.184, 7.947], [5.152, 3.876, 12.884], [8.938, 7.068, 8.604], [7.246, 3.088, 6.254], [4.482, 1.883, 6.358], [7.182, 4.684, 6.536], [7.768, 10.282, 11.973], [5.59, 9.29, 12.95], [0.291, 10.341, 8.017], [3.583, 8.041, 5.901], [9.866, 8.601, 6.311], [5.073, 6.066, 6.465], [10.054, 2.414, 5.955], [7.442, 3.248, 11.791], [9.813, 4.376, 12.04], [4.037, 2.532, 9.435], [5.256, 2.505, 10.522], [5.875, 2.416, 5.674], [7.478, 7.368, 6.502], [3.532, 6.531, 6.505], [8.811, 2.454, 8.585], [4.372, 4.302, 14.254], [6.568, 6.095, 7.039], [8.846, 3.693, 9.59], [1.741, 9.593, 10.309], [3.671, 0.176, 17.324], [2.935, 6.519, 8.025], [3.393, 4.032, 9.785], [10.207, 0.818, 5.617], [3.209, 9.513, 6.488], [5.805, 1.395, 12.824], [8.415, 8.905, 11.419], [9.291, 8.171, 12.527], [4.69, 0.145, 18.632], [9.034, 1.154, 9.509], [2.65, 5.409, 5.691], [6.499, 6.269, 8.66], [3.082, 1.216, 9.659], [4.184, 0.282, 6.113], [2.167, 3.931, 6.232], [1.306, 5.56, 10.073], [8.343, 9.506, 8.13], [10.048, 2.59, 7.565], [7.696, 6.753, 9.648], [7.339, 0.169, 14.569], [9.527, 10.202, 9.027], [7.937, 5.694, 10.829], [0.786, 3.398, 5.529], [5.917, 2.766, 11.966], [4.199, 9.121, 12.097], [9.641, 9.397, 10.407], [4.346, 9.536, 10.522], [0.08, 2.852, 15.8], [2.064, 4.099, 7.866], [3.082, 10.045, 9.585], [1.722, 5.932, 13.018], [1.741, 9.798, 5.893], [8.544, 4.216, 11.088], [8.673, 8.107, 7.335], [3.147, 9.31, 8.091], [1.456, 1.696, 12.492], [2.543, 7.859, 14.649], [2.954, 6.846, 13.48], [3.262, 2.797, 5.827], [2.335, 5.307, 8.937], [7.357, 8.092, 10.507], [3.696, 7.575, 12.22], [6.654, 10.524, 13.155], [2.361, 3.703, 19.111], [0.245, 10.005, 6.427], [3.873, 2.466, 24.541], [6.979, 8.87, 17.143], [10.018, 3.982, 18.918], [1.431, 2.465, 24.602], [8.742, 0.777, 20.383], [2.58, 4.214, 24.176], [9.081, 7.714, 22.587], [1.08, 9.746, 19.29], [-0.008, 5.964, 23.077], [9.121, 9.469, 24.538], [5.104, 5.933, 20.879], [2.826, 5.696, 16.908], [7.795, 5.984, 14.779], [5.111, 9.457, 20.919], [9.469, 8.262, 15.55], [9.121, 2.468, 24.54], [6.679, 2.466, 24.595], [2.579, 0.714, 24.175], [6.36, 0.717, 22.776], [7.435, 4.609, 19.173], [7.826, 4.216, 24.169], [3.735, 4.336, 20.415], [1.431, 9.462, 24.6], [-0.006, 2.466, 23.071], [9.083, 0.722, 22.584], [0.765, 2.456, 18.944], [3.856, 0.605, 20.496], [7.739, 2.39, 20.765], [4.713, 4.405, 18.629], [4.243, 10.021, 15.981], [2.58, 7.713, 24.177], [2.36, 9.738, 17.704], [7.977, 7.276, 16.294], [5.242, 5.966, 23.067], [6.356, 4.217, 22.778], [7.827, 7.715, 24.169], [10.392, 8.143, 18.869], [3.404, 3.839, 17.145], [3.833, 0.717, 22.59], [10.316, 9.582, 20.972], [6.68, 5.967, 24.593], [3.873, 9.469, 24.547], [9.104, 7.883, 20.47], [3.831, 7.72, 22.59], [3.755, 7.658, 20.508], [7.83, 0.717, 24.167], [1.108, 0.715, 22.786], [-0.005, 9.464, 23.071], [9.825, 5.994, 20.835], [8.807, 4.038, 20.483], [2.57, 9.239, 20.522], [5.242, 2.466, 23.068], [3.343, 1.734, 16.99], [4.55, 2.467, 20.876], [10.34, 2.426, 20.863], [1.106, 4.217, 22.79], [1.433, 5.964, 24.608], [3.876, 5.966, 24.544], [7.439, 7.446, 19.417], [6.681, 9.467, 24.595], [4.782, 7.754, 18.78], [2.565, 6.117, 20.206], [9.078, 4.222, 22.585], [3.829, 4.22, 22.587], [9.121, 5.965, 24.549], [1.205, 3.296, 16.96], [1.108, 7.71, 22.788], [6.469, 9.374, 19.07], [5.242, 9.467, 23.072], [6.106, 5.983, 18.913], [5.033, 3.887, 15.694], [6.358, 7.717, 22.778], [10.174, 4.146, 14.941], [6.176, 6.186, 16.954], [7.647, 4.18, 16.298], [8.988, 5.906, 17.217], [1.614, 3.891, 11.815], [2.839, 1.206, 14.437], [0.574, 1.415, 15.205], [7.588, 0.475, 18.678], [0.712, 5.904, 18.19], [7.783, 9.508, 20.7], [4.192, 7.621, 16.258], [8.826, 0.039, 16.4], [2.093, 1.103, 19.774], [4.176, 5.927, 14.188], [0.8, 10.079, 12.19], [9.196, 2.473, 16.625], [10.224, 0.684, 18.72], [2.948, 3.539, 14.251], [9.882, 6.241, 13.741], [3.095, 10.043, 12.834]]}, "run_times": ["melt and quench of 2 cells with the learned potential PET-MAD, 64 runs (164 atoms): 1,995 to 6,386 s each on 4 vCPUs (AMD EPYC, Intel Xeon).", "r²SCAN relaxation, 128 runs (164 atoms): 280 to 3,078 s each on 16 vCPUs (AMD EPYC, Intel Xeon).", "HSE06 single point, 4 runs (164 atoms): 790 to 1,304 s each on 16 vCPUs (AMD EPYC, Intel Xeon)."]}